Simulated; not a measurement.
{"material": "amorphous La₆₄Si₁₈Zr₁₈ oxide", "family": "amorphous high-κ oxides", "design": {"base": "La", "second": "Si", "second_percent": 18, "third": "Zr", "third_percent": 18, "fourth": null, "fourth_percent": 0, "nitrogen": 0}, "nominal_atomic_percent": {"La": 23.88, "O": 62.69, "Si": 6.72, "Zr": 6.72}, "method": "One cell of this glass, which learned potentials quenched from the melt and DFT then relaxed. One cell's values scatter about the glass's. Springs kept the hot anions from pairing. So fast a quench leaves more disorder than a real glass has, and the composition may really crystallise or unmix. VASP then calculated the cells in r²SCAN+rVV10 at one k-point, without spin. A cell counts as relaxed if no force is over 0.15 eV/Å. A learned potential proposes how the ions follow a strain or a field, and directions in which it slides are pinned. That can leave one cell's modulus a fifth too high. The moduli are Voigt's averages, an upper bound. Neighbours are counted within 1.32 times the cation's usual distance to its three nearest anions, and their means are over the cations. The mean bond length averages each kind of bond's median. The formation energy is from the elements' crystals and molecules, whose runs had their own cutoff and k-meshes, with no correction. The electrons' responses are plain r²SCAN's. The spectrum is of independent electrons on a finer mesh, with the empty bands raised by HSE06's shift. Tauc's line is fitted where α is 30,000 to 200,000 per cm, and no gap is given where it ends well below the cells' lowest transitions. The index is at 633 nm, from ε∞ in a finite field, with that spectrum's dispersion.", "check_against_measurements": {"summary": "Against measurements on dense films and bulk glasses of oxides and oxynitrides, this method's mean error, and its root-mean-square error in a change, were: density 1% low and 5% (45 cases); Young's modulus 18% low and 21% (29 cases); index 1% high and 3% (34 cases); dielectric constant κ 3% low and 37% (76 cases); Tauc gap 13% low and 23% (31 cases, and 1 with no value). Over amorphous materials of all sorts, they were 1% high and 2% for 50 bond lengths, and 1% high and 13% for 53 coordination numbers. No formation energy or thermal conductivity was compared.", "properties": {"density": {"bar": "met", "least_change_taken_as_resolved": "12%"}, "Young's modulus": {"bar": "missed, with an error in a change of 21% (23% among films), against a bar of 11% and 64% for predicting no change", "least_change_taken_as_resolved": "26%"}, "refractive index": {"bar": "missed, with an error in a change of 4.1% among films, against a bar of 3.5% and 19% for predicting no change", "least_change_taken_as_resolved": "7%"}, "dielectric constant κ": {"bar": "missed, with an error in a change of 37% (45% among films), against a bar of 15% and 90% for predicting no change", "least_change_taken_as_resolved": "57%"}, "Tauc gap": {"bar": "missed, with an error in a change of 23%, against a bar of 9% and 39% for predicting no change", "least_change_taken_as_resolved": "26%"}, "mean bond length": {"bar": "missed, with an error in a change of 2.7% among films, against a bar of 2% and 22% for predicting no change", "least_change_taken_as_resolved": "4%"}, "mean coordination number": {"bar": "missed, with an error in a change of 13% (15% among films), against a bar of 10% and 69% for predicting no change", "least_change_taken_as_resolved": "17%"}}}, "known_limit": "In the comparison with measurements, five of nine films with much La or Zr had a calculated κ of 1.6 to 1.8 times the measured one, though two of LaLuO₃ had a third too little. So a rise in κ that comes from adding either may not be real.", "atoms_in_the_cell": {"La": 24, "O": 64, "Si": 7, "Zr": 7}, "density_g_per_cm3": 5.583, "youngs_modulus_gpa": 81.728, "mean_coordination": 6.132, "mean_bond_length_angstrom": 2.319, "formation_energy_ev_per_atom": -3.621, "static_dielectric_constant": 21.34, "refractive_index": 2.0, "tauc_gap_ev": 5.395, "bulk_modulus_gpa": 79.068, "shear_modulus_gpa": 30.777, "electronic_dielectric_constant": 3.887, "hse06_gap_between_levels_at_gamma_ev": 5.293, "failures": [], "structure_from_the_learned_potential": {"cubic_cell_side_angstrom": 11.535, "positions_angstrom": {"La": [[7.699, 11.017, 10.111], [3.361, 7.665, 3.703], [8.12, 4.906, 10.095], [2.11, 7.27, 8.727], [10.189, 2.327, 0.326], [3.292, 0.194, 2.106], [4.429, 5.559, 0.101], [9.776, 2.198, 8.247], [0.055, 10.843, 9.735], [11.481, 5.117, 3.701], [6.088, 8.829, 1.445], [5.84, 7.758, 8.993], [4.663, 3.794, 3.268], [5.553, 10.191, 4.997], [11.377, 9.116, 6.081], [0.862, 1.582, 5.339], [7.778, 5.309, 2.433], [11.005, 11.19, 2.233], [8.704, 6.176, 6.319], [8.005, 3.026, 5.341], [0.123, 5.334, 11.228], [2.236, 2.355, 9.794], [9.552, 8.339, 0.451], [4.089, 4.709, 7.152]], "O": [[0.679, 3.9, 5.377], [9.679, 7.593, 4.929], [6.647, 1.985, 10.473], [6.871, 5.3, 4.832], [7.815, 0.808, 7.686], [4.183, 6.192, 9.151], [2.797, 10.012, 0.041], [2.907, 2.53, 2.18], [1.554, 8.78, 1.959], [6.516, 6.497, 10.946], [5.912, 0.838, 1.267], [4.303, 5.729, 4.892], [3.216, 2.655, 5.48], [3.856, 9.171, 8.654], [9.09, 4.589, 0.68], [7.127, 10.299, 3.131], [4.206, 0.267, 6.426], [1.61, 7.559, 11.068], [4.326, 9.76, 2.964], [1.351, 10.967, 5.939], [9.931, 10.556, 4.494], [7.796, 9.572, 5.767], [10.048, 4.548, 7.194], [5.876, 7.794, 4.359], [9.315, 9.114, 9.562], [1.291, 0.444, 3.186], [11.332, 6.716, 1.735], [8.078, 7.726, 2.346], [9.334, 4.646, 4.178], [5.466, 5.677, 2.192], [0.743, 2.528, 7.787], [2.29, 4.092, 0.072], [9.091, 1.058, 2.064], [3.53, 9.031, 5.748], [4.376, 2.979, 8.708], [8.127, 6.948, 8.527], [11.092, 10.025, 0.229], [7.981, 9.907, 0.508], [5.662, 2.499, 6.235], [9.628, 0.773, 10.129], [10.02, 6.692, 10.194], [5.882, 6.57, 6.811], [7.524, 3.489, 8.179], [10.536, 7.474, 7.678], [4.81, 1.082, 4.027], [0.375, 3.622, 1.758], [0.663, 1.29, 11.104], [3.747, 7.723, 1.074], [7.501, 0.789, 4.825], [5.216, 3.374, 0.661], [0.884, 7.506, 4.061], [5.587, 0.073, 8.96], [2.503, 0.027, 8.937], [5.628, 9.524, 10.719], [1.174, 5.013, 9.23], [10.542, 8.93, 2.694], [1.21, 9.258, 7.982], [2.047, 5.807, 6.887], [10.217, 3.675, 10.005], [4.078, 1.122, 11.125], [2.479, 5.048, 2.532], [10.313, 10.84, 7.433], [7.001, 2.928, 3.171], [9.923, 1.673, 5.848]], "Si": [[5.466, 1.897, 0.083], [9.557, 7.644, 8.942], [4.442, 1.612, 5.545], [5.758, 6.422, 5.196], [0.295, 7.959, 2.626], [2.009, 3.75, 1.648], [2.427, 8.513, 0.553]], "Zr": [[6.108, 1.987, 8.337], [0.503, 4.489, 7.333], [8.643, 8.992, 3.924], [7.28, 0.89, 2.815], [2.79, 10.358, 7.147], [8.863, 11.364, 6.146], [4.122, 10.729, 10.01]]}}, "structure_relaxed_by_dft": {"cubic_cell_side_angstrom": 11.559, "positions_angstrom": {"La": [[7.728, 11.04, 10.114], [3.358, 7.678, 3.721], [8.133, 4.908, 10.127], [2.12, 7.275, 8.727], [10.199, 2.336, 0.321], [3.292, 0.192, 2.108], [4.415, 5.566, 0.119], [9.8, 2.208, 8.266], [0.068, 10.875, 9.754], [11.495, 5.125, 3.701], [6.103, 8.861, 1.452], [5.846, 7.742, 9.048], [4.663, 3.794, 3.28], [5.557, 10.215, 4.984], [11.398, 9.151, 6.105], [0.868, 1.591, 5.351], [7.789, 5.321, 2.434], [11.0, 11.216, 2.251], [8.71, 6.205, 6.36], [8.042, 3.04, 5.331], [0.129, 5.358, 11.242], [2.259, 2.354, 9.806], [9.568, 8.382, 0.459], [4.112, 4.715, 7.165]], "O": [[0.673, 3.912, 5.378], [9.689, 7.612, 4.953], [6.658, 1.978, 10.498], [6.911, 5.331, 4.843], [7.833, 0.812, 7.699], [4.182, 6.179, 9.178], [2.833, 10.032, 0.059], [2.907, 2.533, 2.188], [1.564, 8.781, 1.961], [6.522, 6.476, 10.984], [5.902, 0.847, 1.284], [4.325, 5.737, 4.906], [3.226, 2.645, 5.495], [3.889, 9.19, 8.66], [9.085, 4.565, 0.672], [7.154, 10.327, 3.133], [4.247, 0.258, 6.447], [1.652, 7.566, 11.082], [4.332, 9.789, 2.968], [1.358, 11.005, 5.971], [9.957, 10.559, 4.522], [7.797, 9.606, 5.777], [10.06, 4.557, 7.176], [5.884, 7.819, 4.367], [9.341, 9.15, 9.592], [1.274, 0.441, 3.179], [11.35, 6.731, 1.727], [8.097, 7.74, 2.349], [9.355, 4.642, 4.147], [5.468, 5.677, 2.216], [0.748, 2.544, 7.8], [2.288, 4.094, 0.064], [9.095, 1.079, 2.068], [3.529, 9.052, 5.746], [4.385, 2.989, 8.715], [8.142, 6.981, 8.56], [11.129, 10.061, 0.236], [7.998, 9.95, 0.51], [5.679, 2.519, 6.245], [9.638, 0.786, 10.157], [10.037, 6.725, 10.243], [5.914, 6.59, 6.83], [7.544, 3.489, 8.223], [10.561, 7.497, 7.707], [4.833, 1.08, 4.034], [0.37, 3.634, 1.764], [0.658, 1.311, 11.072], [3.771, 7.73, 1.093], [7.525, 0.796, 4.839], [5.211, 3.388, 0.647], [0.873, 7.519, 4.072], [5.611, 0.074, 8.992], [2.522, 0.02, 8.956], [5.648, 9.532, 10.735], [1.162, 5.036, 9.241], [10.562, 8.95, 2.706], [1.222, 9.278, 8.001], [2.062, 5.81, 6.903], [10.239, 3.686, 10.021], [4.083, 1.115, 11.151], [2.493, 5.063, 2.525], [10.329, 10.866, 7.455], [6.999, 2.94, 3.176], [9.955, 1.664, 5.858]], "Si": [[5.473, 1.9, 0.083], [9.579, 7.672, 8.976], [4.464, 1.609, 5.559], [5.779, 6.441, 5.208], [0.291, 7.975, 2.629], [2.012, 3.759, 1.65], [2.451, 8.527, 0.56]], "Zr": [[6.13, 1.986, 8.354], [0.5, 4.497, 7.346], [8.657, 9.01, 3.942], [7.281, 0.9, 2.825], [2.806, 10.372, 7.157], [8.877, 11.394, 6.165], [4.138, 10.745, 10.031]]}}, "run_times": ["melt and quench on the learned potential PET-MAD-S 1.6 (with VASP's single points, to correct its pressure), 6 runs (99 to 102 atoms): 3,969 to 7,747 s each on 4 vCPUs (AMD EPYC, Intel Xeon).", "r²SCAN+rVV10 relaxation in VASP, 6 runs (99 to 102 atoms): 460 to 2,014 s each on 16 vCPUs (AMD EPYC, Intel Xeon).", "r²SCAN response to a field in VASP, 4 runs (99 to 102 atoms): 2,842 to 5,243 s each on 16 vCPUs (AMD EPYC, Intel Xeon).", "r²SCAN+rVV10 force constants in VASP, 4 runs (99 to 102 atoms): 1,135 to 3,168 s each on 16 vCPUs (AMD EPYC).", "r²SCAN+rVV10 elastic constants in VASP, 6 runs (99 to 102 atoms): 1,913 to 5,215 s each on 16 vCPUs (AMD EPYC, Intel Xeon).", "HSE06 levels in VASP, 4 runs (99 to 102 atoms): 442 to 723 s each on 16 vCPUs (AMD EPYC, Intel Xeon).", "r²SCAN optical spectrum in VASP, 4 runs (99 to 102 atoms): 1,333 to 1,672 s each on 16 vCPUs (AMD EPYC, Intel Xeon)."]}